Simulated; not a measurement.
{"material": "P4₂/mnm IrO₂(101) on P4/mmm MnIr(101)", "family": "joints between two conductors", "design": {"substrate": "MnIr", "film": "IrO2", "fit": 1}, "method": "One abrupt interface between two stoichiometric slabs in vacuum, at 0 K, with the film strained to the substrate. Indices are on the axes of each space group's standard setting. Each crystal was relaxed beforehand in r²SCAN+rVV10 in VASP. The learned potential PET-MAD ranked its faces and endings, and with D3 chose the arrangement, and but for magnetic metals and some other magnets set the film's thinning and inner displacements and each slab's far face, which DFT holds as they are. r²SCAN+rVV10 in our DFT code (PAW, 480 eV, dipole correction) relaxed up to 6 Å on each side of the interface, and the same atoms of each slab alone, for up to three pairs of endings. The values are those of the pair with the highest work of separation less the cost of its two cuts, which is the potential's less what the bare slabs gain in DFT.", "check_against_measurements": {"summary": "The works were compared with published values for 30 pairs. The 6 pairs of solid elements, whose values rest on estimated surface energies, were 0.27 J/m² off (root mean square), but the 24 of a metal on a carbide, nitride or boride, mostly measured as liquid drops and then raised by 28% (the median by which the solid metals' calculated surface energies exceed their liquids' measured surface tensions), were 1.3 J/m² too high on average, and their differences hardly beat predicting none (1.15 against 1.26 J/m²). The work functions of 41 faces, nearly all of elements, were 0.31 eV off, and 0.11 eV too low on average. Works between other compounds, and the distance, are unchecked. About a fifth of the library was added after this comparison: most of its magnets, ordered alloys and semimetals, every crystal of over 24 atoms, and those with Pr, Nd or a noble gas.", "properties": {"work of separation": {"bar": "missed, with an error in a change of 1.18 J/m², against a bar of 0.45 and 1.44 for predicting no change", "least_change_taken_as_resolved": "1.45 J/m²"}, "contact potential": {"bar": "missed, with an error in a change of 0.41 eV, against a bar of 0.30 and 0.82 for predicting no change", "least_change_taken_as_resolved": "0.45 eV"}}}, "warnings": ["r²SCAN often makes a magnetic metal's moments too large, as it may MnIr's.", "Nothing tests how far the two crystals would react in time, or whether this interface could be grown. Other faces, endings or oxygen contents can give very different values."], "substrate": {"formula": "MnIr", "space_group": "P4/mmm", "lattice_lengths_A": [2.728, 2.728, 3.598], "face": "(101)", "cells_in_the_ending": 1, "outer_planes_before_relaxing": "Mn₂Ir₂, Mn₂Ir₂ at 2.2 Å", "on_the_relaxed_bare_face": "each element's outermost atom lies at a depth of 0.0 Å for Mn and 0.1 Å for Ir", "bare_work_function_eV": 5.0}, "film": {"formula": "IrO2", "space_group": "P4_2/mnm", "lattice_lengths_A": [4.47, 4.47, 3.159], "face": "(101)", "cells_in_the_ending": 1, "outer_planes_before_relaxing": "O₂, Ir₂ at 0.8 Å, O₂ at 1.6 Å, O₂ at 2.6 Å", "on_the_relaxed_bare_face": "each element's outermost atom lies at a depth of 0.0 Å for O and 0.8 Å for Ir", "note": "The lattice lengths are the unstrained crystal's, and the bare levels the strained film's.", "bare_work_function_eV": 5.37}, "fit": "2 cells of IrO₂(101) on 2 of MnIr(101), with [10-1] along [010], in 49.3 Å² and 108 atoms; the film is strained by +1.0% and −0.3% in the plane and −0.3% along its normal", "values": {"work_of_separation_J_per_m2": 3.59, "shortest_distance_across_A": 1.83, "contact_potential_eV": 0.37}, "standard_errors": {}, "definitions": {"work_of_separation_J_per_m2": "The energy to part the interface into two relaxed slabs, with the film still strained.", "shortest_distance_across_A": "The shortest distance between an atom of the substrate and one of the film.", "contact_potential_eV": "The film's work function less the substrate's, on the bare faces that join."}, "search": ["the learned potential PET-MAD, with D3's dispersion, relaxed 32 placings, and has a work of separation of 5.07 J/m² for this one", "MnIr ends, before relaxing and in one cell of its face, in Mn₂Ir₂, Mn₂Ir₂ at 2.2 Å", "IrO₂ ends, before relaxing and in one cell of its face, in O₂, Ir₂ at 0.8 Å, O₂ at 1.6 Å, O₂ at 2.6 Å", "MnIr's (101) is (111) on the fcc-like axes that are often used for it", "the potential has no spin, and was given V in place of Mn", "in the search, magnetic MnIr kept its bulk's structure throughout"], "other_endings": [], "bonding": "shortest distance across 1.83 Å (O–Mn, the film's atom first); contacts within 1.17 times their covalent radii and 0.7 Å of both atoms' shortest: O–Mn 8.1 per nm² at 1.83–1.90 Å, O–Ir 4.1 per nm² at 2.35 Å, Ir–Ir 8.1 per nm² at 2.59–2.74 Å", "magnetism": ["bulk MnIr is antiferromagnetic, with 3.4 µB on Mn, which came lowest from 6 collinear starts in VASP's r²SCAN before it was relaxed, by 252 meV for each magnetic atom; longer and non-collinear orders weren't tried, and the real crystal's may differ", "in our DFT code's spheres, which differ from VASP's, its magnetic atoms nearest the interface have 2.8 to 3.0 µB on Mn, against 3.8 µB on Mn at the bare face; inside the slab they have 3.4 µB on Mn", "MnIr's cells are counted as magnetic ones, and its slab's moments needn't cancel", "with spins started as in the bulk, the joined cell has 0.0 µB, and its parts 0.0"], "moments_of_the_structures_atoms_bohr_magnetons": [3.81, 0.01, -3.81, 0.0, 3.43, 0.0, -3.43, 0.01, 3.35, 0.0, -3.35, -0.0, 3.38, -0.0, -3.38, 0.01, 3.38, 0.01, -3.38, -0.0, 2.77, -0.02, -2.77, 0.02, 3.81, -0.0, -3.81, -0.01, 3.44, -0.01, -3.44, -0.0, 3.35, 0.0, -3.35, -0.0, 3.37, -0.01, -3.37, 0.0, 3.36, 0.0, -3.36, -0.01, 2.97, -0.02, -2.97, 0.02, -0.0, 0.01, -0.01, 0.01, -0.01, -0.0, 0.01, -0.02, 0.03, -0.05, -0.01, -0.04, 0.02, 0.03, 0.07, 0.02, -0.03, -0.0, 0.01, -0.01, 0.07, -0.06, -0.02, -0.04, 0.06, 0.08, 0.15, 0.08, -0.03, 0.02, 0.0, -0.01, 0.01, -0.01, 0.01, 0.0, -0.01, 0.02, -0.03, 0.05, 0.01, 0.04, -0.02, -0.03, -0.07, -0.02, 0.03, 0.0, -0.01, 0.01, -0.07, 0.06, 0.02, 0.04, -0.06, -0.08, -0.15, -0.08, 0.03, -0.02], "structure": {"cell_A": [[-2.822, 4.67, 0.0], [-7.73, -4.67, 0.0], [0.0, 0.0, 38.4]], "symbols": "Mn Ir Mn Ir Mn Ir Mn Ir Mn Ir Mn Ir Mn Ir Mn Ir Mn Ir Mn Ir Mn Ir Mn Ir Mn Ir Mn Ir Mn Ir Mn Ir Mn Ir Mn Ir Mn Ir Mn Ir Mn Ir Mn Ir Mn Ir Mn Ir O O Ir Ir O O O O Ir Ir O O O O Ir Ir O O O O Ir Ir O O O O Ir Ir O O O O Ir Ir O O O O Ir Ir O O O O Ir Ir O O O O Ir Ir O O O O Ir Ir O O", "substrate_atoms": 48, "positions_from_the_learned_potential_A": [[-8.47, -1.93, 7.08], [-1.96, 0.41, 7.08], [-4.6, 0.41, 7.08], [-3.37, 2.74, 7.08], [-3.19, 1.26, 9.26], [-9.69, -1.07, 9.26], [-7.05, -1.07, 9.26], [-8.28, -3.41, 9.26], [-5.64, -0.22, 11.43], [-6.87, -2.56, 11.43], [-1.78, 2.11, 11.43], [-8.28, -0.22, 11.43], [-8.1, -1.7, 13.61], [-1.59, 0.63, 13.61], [-4.23, 0.63, 13.61], [-3.01, 2.97, 13.61], [-2.82, 1.48, 15.78], [-9.32, -0.85, 15.78], [-6.69, -0.85, 15.78], [-7.91, -3.19, 15.78], [-5.28, -0.0, 17.95], [-4.05, 2.34, 17.95], [-9.14, -2.34, 17.95], [-7.91, -0.0, 17.95], [-3.19, -1.93, 7.08], [-7.24, 0.41, 7.08], [-9.88, 0.41, 7.08], [-5.83, -1.93, 7.08], [-8.47, 1.26, 9.26], [-4.42, -1.07, 9.26], [-1.78, -1.07, 9.26], [-5.83, 1.26, 9.26], [-0.37, -0.22, 11.43], [-4.42, 2.11, 11.43], [-7.05, 2.11, 11.43], [-3.01, -0.22, 11.43], [-2.82, -1.7, 13.61], [-6.87, 0.63, 13.61], [-9.51, 0.63, 13.61], [-5.46, -1.7, 13.61], [-8.1, 1.48, 15.78], [-4.05, -0.85, 15.78], [-1.41, -0.85, 15.78], [-5.46, 1.48, 15.78], [0.0, 0.0, 17.95], [-6.5, -2.34, 17.95], [-6.69, 2.34, 17.95], [-2.64, 0.0, 17.95], [-2.6, -0.6, 31.32], [-3.57, 2.0, 31.31], [-2.13, 1.08, 30.52], [-5.27, 2.37, 30.52], [-5.27, 0.44, 29.76], [-4.29, -2.15, 29.76], [-4.5, 2.5, 28.73], [-2.61, 0.47, 28.73], [-1.03, -0.48, 27.97], [-4.4, 0.67, 27.97], [-4.3, -1.15, 27.16], [-6.15, 0.92, 27.16], [-3.49, 0.93, 26.19], [-4.51, 3.51, 26.19], [-2.92, 2.62, 25.38], [-3.44, -0.89, 25.38], [-6.19, 1.96, 24.58], [-5.2, -0.64, 24.58], [-2.58, -0.63, 23.61], [-3.55, 1.97, 23.61], [-1.96, 1.05, 22.81], [-5.32, 2.21, 22.81], [-5.23, 0.39, 22.01], [-4.27, -2.22, 22.01], [-4.4, 2.48, 21.05], [-2.64, 0.36, 21.05], [-1.15, -0.52, 20.15], [-4.31, 0.74, 20.17], [-4.43, -1.12, 19.4], [-6.12, 1.08, 19.39], [-6.46, -2.93, 31.32], [-7.43, -0.33, 31.31], [-5.99, -1.26, 30.52], [-9.13, 0.03, 30.52], [-9.14, -1.89, 29.76], [-0.43, 0.19, 29.76], [-8.36, 0.17, 28.73], [-6.47, -1.87, 28.73], [-4.89, -2.81, 27.97], [-8.27, -1.67, 27.97], [-8.16, -3.48, 27.16], [-2.29, 3.25, 27.16], [-7.35, -1.41, 26.19], [-8.37, 1.17, 26.19], [-6.78, 0.28, 25.38], [-7.3, -3.22, 25.38], [-10.06, -0.38, 24.58], [-1.34, 1.7, 24.58], [-6.44, -2.96, 23.61], [-7.42, -0.36, 23.61], [-5.83, -1.29, 22.81], [-9.19, -0.12, 22.81], [-9.09, -1.94, 22.01], [-0.41, 0.11, 22.01], [-8.27, 0.15, 21.05], [-6.5, -1.98, 21.05], [-5.01, -2.86, 20.15], [-8.18, -1.59, 20.17], [-8.29, -3.45, 19.4], [-2.25, 3.41, 19.39]], "relaxed_positions_A": [[-8.47, -1.93, 7.08], [-1.96, 0.41, 7.08], [-4.6, 0.41, 7.08], [-3.37, 2.74, 7.08], [-3.19, 1.26, 9.26], [-9.69, -1.07, 9.26], [-7.05, -1.07, 9.26], [-8.28, -3.41, 9.26], [-5.64, -0.22, 11.43], [-6.87, -2.56, 11.43], [-1.78, 2.11, 11.43], [-8.28, -0.22, 11.43], [-8.09, -1.7, 13.61], [-1.59, 0.63, 13.6], [-4.23, 0.63, 13.61], [-2.99, 2.97, 13.61], [-2.83, 1.49, 15.79], [-9.3, -0.86, 15.8], [-6.69, -0.84, 15.79], [-7.9, -3.21, 15.75], [-5.25, -0.05, 17.92], [-4.08, 2.33, 18.03], [-9.11, -2.39, 17.92], [-7.95, -0.0, 18.03], [-3.19, -1.93, 7.08], [-7.24, 0.41, 7.08], [-9.88, 0.41, 7.08], [-5.83, -1.93, 7.08], [-8.47, 1.26, 9.26], [-4.42, -1.07, 9.26], [-1.78, -1.07, 9.26], [-5.83, 1.26, 9.26], [-0.37, -0.22, 11.43], [-4.42, 2.11, 11.43], [-7.05, 2.11, 11.43], [-3.01, -0.22, 11.43], [-2.81, -1.71, 13.6], [-6.86, 0.64, 13.61], [-9.5, 0.62, 13.6], [-5.46, -1.7, 13.6], [-8.1, 1.48, 15.79], [-4.04, -0.87, 15.75], [-1.42, -0.86, 15.79], [-5.44, 1.48, 15.8], [-0.03, -0.02, 17.92], [-6.54, -2.34, 17.89], [-6.72, 2.31, 17.92], [-2.67, -0.01, 17.89], [-3.45, 0.17, 31.48], [-4.42, 2.77, 31.47], [-2.98, 1.84, 30.68], [-6.12, 3.13, 30.68], [-6.13, 1.21, 29.92], [-5.14, -1.38, 29.92], [-5.35, 3.27, 28.89], [-3.46, 1.24, 28.89], [-1.88, 0.29, 28.13], [-5.26, 1.44, 28.13], [-5.15, -0.38, 27.32], [-7.01, 1.68, 27.33], [-4.34, 1.7, 26.36], [-5.36, 4.28, 26.36], [-3.77, 3.38, 25.55], [-4.29, -0.12, 25.55], [-7.01, 2.73, 24.76], [-6.07, 0.11, 24.76], [-3.46, 0.14, 23.76], [-4.39, 2.76, 23.76], [-2.82, 1.82, 22.98], [-6.18, 2.99, 22.97], [-6.05, 1.15, 22.23], [-5.14, -1.5, 22.26], [-5.39, 3.23, 21.14], [-3.43, 1.22, 21.17], [-1.93, 0.21, 20.37], [-5.2, 1.42, 20.37], [-5.08, -0.43, 19.71], [-7.06, 1.5, 19.61], [-7.32, -2.16, 31.48], [-8.29, 0.44, 31.47], [-6.84, -0.49, 30.68], [-9.99, 0.8, 30.68], [-9.99, -1.12, 29.92], [-1.28, 0.96, 29.92], [-9.22, 0.94, 28.89], [-7.33, -1.1, 28.89], [-5.75, -2.05, 28.13], [-9.12, -0.9, 28.13], [-9.01, -2.72, 27.32], [-3.14, 4.02, 27.33], [-8.21, -0.64, 26.36], [-9.23, 1.94, 26.36], [-7.64, 1.05, 25.55], [-8.16, -2.46, 25.55], [-10.87, 0.39, 24.76], [-2.2, 2.45, 24.76], [-7.33, -2.19, 23.76], [-8.26, 0.43, 23.76], [-6.69, -0.51, 22.98], [-10.05, 0.65, 22.97], [-9.92, -1.18, 22.23], [-1.28, 0.84, 22.26], [-9.25, 0.9, 21.14], [-7.29, -1.11, 21.17], [-5.79, -2.13, 20.37], [-9.06, -0.92, 20.37], [-8.94, -2.76, 19.71], [-3.19, 3.83, 19.61]], "largest_force_eV_per_A": 0.079}, "run_times": ["structure search with the learned potential PET-MAD and D3 (108 atoms): 248 s on 16 vCPUs (AMD EPYC).", "r²SCAN+rVV10 relaxation of a slab in our DFT code, 4 runs (48 to 108 atoms): 68 to 1,993 s each on 16 vCPUs (AMD EPYC, Intel Xeon).", "r²SCAN+rVV10 single point of a slab in our DFT code (108 atoms): 624 s on 60 vCPUs (Intel Xeon).", "r²SCAN+rVV10 single point of a slab in our DFT code, 2 runs (48 to 60 atoms): 50 to 105 s each on 16 vCPUs (AMD EPYC)."]}